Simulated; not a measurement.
{"material": "amorphous Be₀.₈Hf₀.₂O₁.₂ on InGaAs₂", "family": "amorphous insulators on silicon, germanium and other cubic channels", "design": {"channel": "InGaAs2", "host": "Be", "guest": "Hf", "share": 0.2, "nitrogen": 0}, "what": "one cell of amorphous Be₀.₈Hf₀.₂O₁.₂", "formula": "Be48Hf12O72", "method": "Quenched from the melt with the learned potential PET-MAD, which also gave the vibrations, and relaxed with its cell in r²SCAN (our DFT code). The gap with vibrations is from one snapshot, so its difference from the gap at rest is noisy. A gap is at Γ. It passes over one filled level for every 20 anions, and up to as many empty ones that are spread over fewer than ten atoms. The optical permittivity is from r²SCAN in VASP.", "check_against_measurements": {"summary": "This method failed its check, against internal photoemission from one group on 12 channels and photoemission from seven groups on silicon. Between channels, a change in the insulator's conduction edge over the channel's valence edge was 0.68 eV off (root mean square), where 0.5 was allowed and predicting no change gives 0.70. A change of insulator was 0.69 eV off for electrons, against 0.64, and 0.87 for holes, against 0.92. Without silica, both were about twice as far off as predicting no change. Against internal photoemission, the conduction edges of insulators other than silica lay 0.5 eV too low on silicon, on average, and 0.5 eV too high on germanium. Barriers for holes were 0.7 eV too high on average, and Al₂O₃'s and HfO₂'s on silicon 0.9 to 2.3 eV too high. Nine of the alloy channels weren't compared, SiGe among them. The channel's gap, which the barrier for electrons subtracts, is unchecked, as are the density, the permittivity and the bonds.", "properties": {}}, "caveats": ["By our own rule, a cell is partly crystallised if its cations' strongest Bragg peak is over half a perfect crystal's. Glassy ones have 0.15 to 0.4 of it, and some lie between.", "The hybrid's gaps of these glasses can miss those of real films by about 2 eV either way. Silica's is 9.9 eV against a measured 8.9 (Afanas'ev and Stesmans, 2000)."], "quench_ps": 14.7, "partly_crystallised": false, "density_g_cm3": 4.28, "optical_permittivity_zz": 2.884, "gap_ev": {"r2scan": 5.198, "hse06": 6.017, "dielectric_dependent_pbe0": 7.728, "dielectric_dependent_pbe0_with_vibrations": 7.797}, "cations": {"Be": {"anions_around": 3.312, "median_bond_angstrom": 1.572}, "Hf": {"anions_around": 6.083, "median_bond_angstrom": 2.09}}, "largest_force_left_ev_angstrom": 0.043, "structure_from_learned_potential": {"lattice_angstrom": [[11.309, 0.0, 0.0], [0.0, 11.309, 0.0], [0.0, 0.0, 11.309]], "sites_fractional": [["Be", 0.9018, 0.4351, 0.2849], ["Be", 0.13, 0.6137, 0.494], ["O", 0.307, 0.9789, 0.2409], ["O", 0.3865, 0.0926, 0.4222], ["O", 0.2455, 0.6727, 0.5502], ["O", 0.1952, 0.0903, 0.642], ["Hf", 0.661, 0.0473, 0.1762], ["Be", 0.4757, 0.8938, 0.9062], ["Be", 0.0865, 0.0939, 0.7411], ["O", 0.5551, 0.5841, 0.0961], ["O", 0.1219, 0.8823, 0.4854], ["Be", 0.375, 0.3329, 0.592], ["O", 0.6977, 0.1641, 0.0395], ["Be", 0.9494, 0.4288, 0.5277], ["O", 0.3302, 0.5314, 0.2989], ["O", 0.9764, 0.3181, 0.6163], ["Be", 0.7192, 0.7797, 0.6494], ["O", 0.6349, 0.3406, 0.513], ["Be", 0.4382, 0.6946, 0.0583], ["O", 0.8004, 0.7517, 0.9215], ["O", 0.6481, 0.3852, 0.9621], ["O", 0.7624, 0.3751, 0.2613], ["O", 0.9007, 0.9855, 0.4267], ["Be", 0.2595, 0.836, 0.9655], ["O", 0.9635, 0.0529, 0.6735], ["O", 0.3459, 0.9207, 0.9049], ["O", 0.7756, 0.1669, 0.5419], ["Be", 0.9325, 0.8961, 0.3238], ["Be", 0.6265, 0.2528, 0.9609], ["O", 0.9934, 0.4306, 0.1851], ["Hf", 0.6626, 0.2423, 0.6682], ["Hf", 0.9648, 0.8821, 0.5822], ["Be", 0.2949, 0.629, 0.6701], ["O", 0.8879, 0.972, 0.885], ["O", 0.2986, 0.33, 0.1672], ["Be", 0.254, 0.0001, 0.1171], ["Hf", 0.7232, 0.0139, 0.4702], ["Be", 0.7213, 0.5083, 0.6613], ["Be", 0.8365, 0.8876, 0.9814], ["Hf", 0.2197, 0.0381, 0.4818], ["O", 0.2649, 0.7729, 0.3456], ["O", 0.5603, 0.9493, 0.8099], ["Be", 0.0607, 0.5251, 0.1162], ["Be", 0.2755, 0.458, 0.1949], ["O", 0.3734, 0.735, 0.1727], ["Be", 0.4445, 0.2203, 0.7904], ["Be", 0.122, 0.7958, 0.357], ["Be", 0.2781, 0.0455, 0.8947], ["O", 0.0702, 0.6692, 0.3804], ["Be", 0.4021, 0.0682, 0.2856], ["O", 0.1005, 0.2313, 0.79], ["Be", 0.7728, 0.394, 0.8763], ["O", 0.8474, 0.7867, 0.3129], ["O", 0.564, 0.1907, 0.8522], ["Be", 0.4706, 0.6315, 0.8486], ["O", 0.9653, 0.8295, 0.0419], ["O", 0.8913, 0.2214, 0.1457], ["O", 0.2906, 0.4046, 0.9112], ["O", 0.5988, 0.5436, 0.5993], ["O", 0.4239, 0.6406, 0.7207], ["O", 0.0954, 0.1433, 0.4185], ["Be", 0.446, 0.9954, 0.5019], ["O", 0.7365, 0.1015, 0.76], ["Be", 0.7578, 0.6376, 0.8426], ["Be", 0.6006, 0.5081, 0.9843], ["Be", 0.5361, 0.4286, 0.5613], ["Be", 0.5599, 0.9131, 0.6754], ["Be", 0.278, 0.792, 0.4903], ["O", 0.8687, 0.2885, 0.9153], ["O", 0.7438, 0.1348, 0.3055], ["Hf", 0.6712, 0.7328, 0.0467], ["Be", 0.827, 0.2187, 0.0248], ["O", 0.0144, 0.5982, 0.0039], ["O", 0.4137, 0.425, 0.502], ["O", 0.8253, 0.5007, 0.5597], ["O", 0.0058, 0.8031, 0.7277], ["O", 0.8535, 0.5669, 0.3364], ["Hf", 0.2511, 0.2715, 0.0159], ["Be", 0.0657, 0.8619, 0.1319], ["O", 0.1409, 0.0126, 0.8458], ["O", 0.7329, 0.9041, 0.0815], ["O", 0.1954, 0.5341, 0.1107], ["Hf", 0.2125, 0.5644, 0.9263], ["Be", 0.8072, 0.6627, 0.2442], ["Be", 0.0142, 0.2966, 0.8938], ["Hf", 0.0488, 0.8719, 0.8771], ["O", 0.771, 0.6582, 0.7013], ["O", 0.2554, 0.3099, 0.6414], ["O", 0.0447, 0.4376, 0.8558], ["Hf", 0.7159, 0.4541, 0.4078], ["Be", 0.2336, 0.2001, 0.7268], ["O", 0.4806, 0.284, 0.6704], ["O", 0.7786, 0.8948, 0.6013], ["Be", 0.7984, 0.245, 0.2433], ["O", 0.0647, 0.5071, 0.5524], ["Be", 0.8597, 0.6271, 0.6016], ["O", 0.2095, 0.5546, 0.7441], ["O", 0.6527, 0.9273, 0.3298], ["Be", 0.6251, 0.0662, 0.8285], ["Hf", 0.9508, 0.1962, 0.4966], ["O", 0.9109, 0.7192, 0.5238], ["O", 0.178, 0.7478, 0.9024], ["O", 0.8252, 0.5235, 0.8822], ["Be", 0.5757, 0.5948, 0.2309], ["O", 0.2731, 0.0971, 0.0301], ["Be", 0.7117, 0.8113, 0.3055], ["O", 0.5024, 0.0885, 0.2003], ["Be", 0.4267, 0.4824, 0.3802], ["Be", 0.3125, 0.6618, 0.2717], ["O", 0.0774, 0.2812, 0.0228], ["O", 0.5854, 0.7831, 0.6398], ["Be", 0.3213, 0.8439, 0.2402], ["Hf", 0.119, 0.4059, 0.6954], ["O", 0.1852, 0.8889, 0.0726], ["O", 0.7229, 0.3863, 0.7367], ["O", 0.5154, 0.8069, 0.0054], ["O", 0.6112, 0.6149, 0.8881], ["O", 0.3784, 0.6319, 0.9497], ["O", 0.0515, 0.8769, 0.2637], ["O", 0.8212, 0.6475, 0.114], ["O", 0.5654, 0.0103, 0.57], ["Be", 0.5339, 0.6579, 0.6447], ["Be", 0.953, 0.5177, 0.9116], ["O", 0.92, 0.3524, 0.4075], ["Be", 0.9335, 0.6735, 0.3945], ["Be", 0.9136, 0.695, 0.0282], ["O", 0.5596, 0.5151, 0.3407], ["O", 0.3277, 0.1659, 0.8248], ["Be", 0.859, 0.0441, 0.7728], ["O", 0.6577, 0.704, 0.2461], ["Be", 0.9938, 0.3077, 0.1255], ["O", 0.3526, 0.9012, 0.5263]]}, "structure_after_r2scan": {"lattice_angstrom": [[11.426, 0.112, 0.04], [0.112, 11.197, 0.014], [0.04, 0.014, 11.303]], "sites_fractional": [["Be", 0.9023, 0.4347, 0.2845], ["Be", 0.1291, 0.6124, 0.4942], ["O", 0.3061, 0.98, 0.2424], ["O", 0.3842, 0.0951, 0.4222], ["O", 0.2444, 0.6693, 0.5493], ["O", 0.1938, 0.0879, 0.6392], ["Hf", 0.6579, 0.0505, 0.1771], ["Be", 0.4746, 0.8955, 0.9076], ["Be", 0.0868, 0.093, 0.739], ["O", 0.558, 0.5862, 0.0966], ["O", 0.1207, 0.8815, 0.4854], ["Be", 0.3775, 0.3328, 0.5926], ["O", 0.7001, 0.1668, 0.0411], ["Be", 0.9486, 0.4264, 0.5283], ["O", 0.3316, 0.5269, 0.2971], ["O", 0.9786, 0.3159, 0.6158], ["Be", 0.7196, 0.7815, 0.651], ["O", 0.6342, 0.3432, 0.5133], ["Be", 0.4422, 0.6954, 0.0595], ["O", 0.801, 0.7536, 0.9212], ["O", 0.6521, 0.3872, 0.9631], ["O", 0.765, 0.3777, 0.2588], ["O", 0.8979, 0.9855, 0.4275], ["Be", 0.2583, 0.8338, 0.9647], ["O", 0.9621, 0.0551, 0.673], ["O", 0.3446, 0.9156, 0.9023], ["O", 0.7737, 0.1673, 0.5432], ["Be", 0.9295, 0.8973, 0.322], ["Be", 0.6251, 0.2556, 0.9644], ["O", 0.9951, 0.429, 0.1858], ["Hf", 0.6591, 0.2444, 0.6689], ["Hf", 0.9641, 0.8815, 0.582], ["Be", 0.2959, 0.627, 0.6694], ["O", 0.8876, 0.9739, 0.8853], ["O", 0.2967, 0.3226, 0.1688], ["Be", 0.2528, 0.9978, 0.1182], ["Hf", 0.721, 0.0153, 0.4712], ["Be", 0.721, 0.51, 0.6611], ["Be", 0.8363, 0.8891, 0.9816], ["Hf", 0.2191, 0.0374, 0.4782], ["O", 0.2609, 0.7699, 0.3435], ["O", 0.5587, 0.9535, 0.8129], ["Be", 0.0621, 0.5226, 0.1157], ["Be", 0.2751, 0.4529, 0.196], ["O", 0.3771, 0.734, 0.1753], ["Be", 0.4423, 0.219, 0.7928], ["Be", 0.12, 0.7955, 0.3573], ["Be", 0.2768, 0.042, 0.892], ["O", 0.0691, 0.6684, 0.381], ["Be", 0.3995, 0.0715, 0.2849], ["O", 0.1028, 0.23, 0.788], ["Be", 0.7752, 0.3937, 0.8757], ["O", 0.8457, 0.7887, 0.3118], ["O", 0.559, 0.1932, 0.8604], ["Be", 0.4717, 0.6336, 0.8481], ["O", 0.9659, 0.8297, 0.0425], ["O", 0.8936, 0.2198, 0.1438], ["O", 0.2968, 0.4018, 0.9125], ["O", 0.6002, 0.5487, 0.598], ["O", 0.4234, 0.6431, 0.7205], ["O", 0.0918, 0.1405, 0.4173], ["Be", 0.4441, 0.9952, 0.5015], ["O", 0.7338, 0.1037, 0.7633], ["Be", 0.7598, 0.6388, 0.8421], ["Be", 0.6023, 0.5107, 0.9836], ["Be", 0.5376, 0.4365, 0.5571], ["Be", 0.5605, 0.9177, 0.6783], ["Be", 0.2765, 0.789, 0.4884], ["O", 0.8719, 0.2871, 0.914], ["O", 0.7421, 0.1376, 0.3035], ["Hf", 0.673, 0.7349, 0.0464], ["Be", 0.829, 0.2178, 0.0236], ["O", 0.0149, 0.5967, 0.0039], ["O", 0.4159, 0.4279, 0.5036], ["O", 0.8249, 0.4997, 0.5602], ["O", 0.0063, 0.8011, 0.7268], ["O", 0.8546, 0.5677, 0.3371], ["Hf", 0.2513, 0.2689, 0.0157], ["Be", 0.0654, 0.8611, 0.1319], ["O", 0.1398, 0.0099, 0.8442], ["O", 0.7327, 0.9063, 0.0815], ["O", 0.1958, 0.5314, 0.1112], ["Hf", 0.2177, 0.5639, 0.9262], ["Be", 0.8072, 0.6634, 0.2446], ["Be", 0.0157, 0.2957, 0.8923], ["Hf", 0.0472, 0.8711, 0.8759], ["O", 0.772, 0.6586, 0.7014], ["O", 0.257, 0.3087, 0.6385], ["O", 0.0447, 0.4367, 0.8533], ["Hf", 0.7188, 0.4537, 0.4077], ["Be", 0.2351, 0.1969, 0.7231], ["O", 0.4793, 0.2807, 0.6724], ["O", 0.7782, 0.8973, 0.6043], ["Be", 0.7994, 0.2453, 0.2399], ["O", 0.061, 0.5081, 0.5533], ["Be", 0.8621, 0.6253, 0.6026], ["O", 0.2128, 0.5516, 0.7443], ["O", 0.6508, 0.9303, 0.3309], ["Be", 0.6237, 0.0694, 0.8339], ["Hf", 0.9485, 0.1925, 0.4995], ["O", 0.9085, 0.7196, 0.5235], ["O", 0.1778, 0.7467, 0.9015], ["O", 0.8273, 0.5237, 0.8821], ["Be", 0.5774, 0.5965, 0.2318], ["O", 0.2721, 0.0927, 0.0283], ["Be", 0.7112, 0.8138, 0.3047], ["O", 0.4997, 0.0923, 0.2001], ["Be", 0.4291, 0.482, 0.3794], ["Be", 0.312, 0.6585, 0.2692], ["O", 0.0789, 0.2813, 0.0214], ["O", 0.5869, 0.7863, 0.6439], ["Be", 0.321, 0.843, 0.2424], ["Hf", 0.1189, 0.4049, 0.6937], ["O", 0.186, 0.8858, 0.0751], ["O", 0.7211, 0.3877, 0.7374], ["O", 0.5164, 0.8096, 0.0079], ["O", 0.612, 0.6172, 0.886], ["O", 0.3808, 0.6329, 0.9511], ["O", 0.0488, 0.8766, 0.2636], ["O", 0.8225, 0.6482, 0.1144], ["O", 0.5619, 0.0117, 0.5702], ["Be", 0.5336, 0.6622, 0.6456], ["Be", 0.9539, 0.517, 0.9121], ["O", 0.916, 0.3511, 0.4086], ["Be", 0.9336, 0.6724, 0.3948], ["Be", 0.9154, 0.6949, 0.0304], ["O", 0.5605, 0.5161, 0.3413], ["O", 0.3272, 0.1605, 0.8213], ["Be", 0.8575, 0.0476, 0.7738], ["O", 0.6591, 0.7051, 0.2471], ["Be", 0.9945, 0.306, 0.1242], ["O", 0.3533, 0.8972, 0.5188]]}, "run_times": ["r²SCAN and HSE06 on the channel's crystal in our DFT code (8 atoms): 279 s on 16 vCPUs (AMD EPYC).", "melt, quench and vibrations of the glass with PET-MAD, 6 runs (132 atoms): 2,787 to 2,950 s each on 4 vCPUs (AMD EPYC).", "r²SCAN relaxation of the glass in our DFT code, 6 runs (132 atoms): 144 to 952 s each on 16 vCPUs (AMD EPYC, Intel Xeon).", "levels of the glass in our DFT code, once with HSE06 and twice with dielectric-dependent PBE0, 6 runs (132 atoms): 293 to 838 s each on 16 vCPUs (AMD EPYC, Intel Xeon).", "melt and quench of the insulator on the channel with PET-MAD, 10 runs (287 atoms): 666 to 1,872 s each on 16 vCPUs (AMD EPYC, Intel Xeon).", "r²SCAN relaxation of the stack in our DFT code, 10 runs (287 atoms): 235 to 512 s each on 16 vCPUs (AMD EPYC, Intel Xeon)."]}